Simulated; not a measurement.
{"material": "amorphous Sr₀.₈Si₀.₂O₁.₂ on Si", "family": "amorphous insulators on silicon, germanium and other cubic channels", "design": {"channel": "Si", "host": "Sr", "guest": "Si", "share": 0.2, "nitrogen": 0}, "what": "one periodic stack of amorphous Sr₀.₈Si₀.₂O₁.₂ and Si(001), with two interfaces", "formula": "Sr40O76Si98", "method": "A stack is periodic, with two abrupt interfaces on Si(001), and has no native oxide, interlayer, hydrogen or fixed charge. The insulator has just enough extra anions to take the electrons of the faces' cut bonds. The insulator was melted and quenched between the faces by the learned potential PET-MAD, with every mass set to 25 u, under restraints that keep the channel whole, its back bonds free of anions, the anions apart and the film unpolarised. Then r²SCAN relaxed it for up to about eight steps at one k-point, with the channel's inner planes held, and lined up the two sides by the potentials at their atoms. The insulator's edges are medians over 6 cells of the glass alone, which PET-MAD quenched and r²SCAN relaxed. They are from PBE0 with 1/ε∞ of exact exchange, in one snapshot of PET-MAD's zero-point and 300 K vibrations. The channel's edges are HSE06's at r²SCAN's lattice, with the valence edge raised as spin–orbit coupling raises r²SCAN's. The code is our DFT code, but for the channel's lattice and spin–orbit shift and the glass's ε∞, which are VASP's.", "check_against_measurements": {"summary": "This method failed its check, against internal photoemission from one group on 12 channels and photoemission from seven groups on silicon. Between channels, a change in the insulator's conduction edge over the channel's valence edge was 0.68 eV off (root mean square), where 0.5 was allowed and predicting no change gives 0.70. A change of insulator was 0.69 eV off for electrons, against 0.64, and 0.87 for holes, against 0.92. Without silica, both were about twice as far off as predicting no change. Against internal photoemission, the conduction edges of insulators other than silica lay 0.5 eV too low on silicon, on average, and 0.5 eV too high on germanium. Barriers for holes were 0.7 eV too high on average, and Al₂O₃'s and HfO₂'s on silicon 0.9 to 2.3 eV too high. Nine of the alloy channels weren't compared, SiGe among them. The channel's gap, which the barrier for electrons subtracts, is unchecked, as are the density, the permittivity and the bonds.", "properties": {}}, "caveats": ["The potential feels no long-range field, and it sets where the ions near the interface end up, and so the interface's dipole. Melting eight pairs again in r²SCAN moved their mean barriers by up to 0.7 eV, and the standard errors leave that out.", "A stack has a gap if r²SCAN gives it over 0.3 eV at its one k-point. The others are averaged in, and the mean is unsound if they are the majority.", "By our own rule, a cell is partly crystallised if its cations' strongest Bragg peak is over half a perfect crystal's. Glassy ones have 0.15 to 0.4 of it, and some lie between.", "The hybrid's gaps of these glasses can miss those of real films by about 2 eV either way. Silica's is 9.9 eV against a measured 8.9 (Afanas'ev and Stesmans, 2000)."], "this_stack": {"electron_barrier_ev": 0.998, "hole_barrier_ev": 2.974, "r2scan_gap_at_one_k_point_ev": 1.045}, "mean_of_all_stacks": {"electron_barrier_ev": 1.346, "hole_barrier_ev": 2.625, "percent_with_a_gap": 90.0}, "partly_crystallised": false, "strongest_bragg_peak_of_the_cations": 0.198, "mean_atom_of_the_channel_faces": {"bonds_to_insulator_anions": 2.125, "bonds_to_insulator_cations": 0.0, "bonds_along_the_face": 0.0, "share_with_under_four_bonds": 0.0}, "largest_force_left_ev_angstrom": 0.215, "quench_ps": 13.8, "structure_from_learned_potential": {"lattice_angstrom": [[10.88, 0.0, 0.0], [0.0, 10.88, 0.0], [0.0, 0.0, 33.585]], "sites_fractional": [["Si", 0.9786, 0.9748, 0.4071], ["Si", 0.2714, 0.2736, 0.4027], ["Si", 0.0152, 0.5166, 0.4039], ["Si", 0.2202, 0.7286, 0.4012], ["Si", 0.5207, 0.0243, 0.4055], ["Si", 0.7348, 0.23, 0.4064], ["Si", 0.4813, 0.4791, 0.4054], ["Si", 0.7691, 0.7681, 0.407], ["Si", 0.1261, 0.3778, 0.3635], ["Si", 0.3766, 0.1263, 0.3644], ["Si", 0.1173, 0.8745, 0.3632], ["Si", 0.3744, 0.6234, 0.3647], ["Si", 0.6276, 0.3744, 0.366], ["Si", 0.8765, 0.122, 0.3662], ["Si", 0.6264, 0.876, 0.3661], ["Si", 0.873, 0.6265, 0.3651], ["Si", 0.9996, 0.249, 0.3249], ["Si", 0.2493, 0.9998, 0.3247], ["Si", 0.9964, 0.7483, 0.323], ["Si", 0.2508, 0.5009, 0.323], ["Si", 0.5021, 0.251, 0.3239], ["Si", 0.7503, 0.0005, 0.3244], ["Si", 0.5007, 0.7512, 0.3251], ["Si", 0.7495, 0.5002, 0.3248], ["Si", 0.125, 0.125, 0.2835], ["Si", 0.375, 0.375, 0.2835], ["Si", 0.125, 0.625, 0.2835], ["Si", 0.375, 0.875, 0.2835], ["Si", 0.625, 0.125, 0.2835], ["Si", 0.875, 0.375, 0.2835], ["Si", 0.625, 0.625, 0.2835], ["Si", 0.875, 0.875, 0.2835], ["Si", 0.0, 0.0, 0.243], ["Si", 0.25, 0.25, 0.243], ["Si", 0.0, 0.5, 0.243], ["Si", 0.25, 0.75, 0.243], ["Si", 0.5, 0.0, 0.243], ["Si", 0.75, 0.25, 0.243], ["Si", 0.5, 0.5, 0.243], ["Si", 0.75, 0.75, 0.243], ["Si", 0.125, 0.375, 0.2025], ["Si", 0.375, 0.125, 0.2025], ["Si", 0.125, 0.875, 0.2025], ["Si", 0.375, 0.625, 0.2025], ["Si", 0.625, 0.375, 0.2025], ["Si", 0.875, 0.125, 0.2025], ["Si", 0.625, 0.875, 0.2025], ["Si", 0.875, 0.625, 0.2025], ["Si", 0.0, 0.25, 0.162], ["Si", 0.25, 0.0, 0.162], ["Si", 0.0, 0.75, 0.162], ["Si", 0.25, 0.5, 0.162], ["Si", 0.5, 0.25, 0.162], ["Si", 0.75, 0.0, 0.162], ["Si", 0.5, 0.75, 0.162], ["Si", 0.75, 0.5, 0.162], ["Si", 0.125, 0.125, 0.1215], ["Si", 0.375, 0.375, 0.1215], ["Si", 0.125, 0.625, 0.1215], ["Si", 0.375, 0.875, 0.1215], ["Si", 0.625, 0.125, 0.1215], ["Si", 0.875, 0.375, 0.1215], ["Si", 0.625, 0.625, 0.1215], ["Si", 0.875, 0.875, 0.1215], ["Si", 0.0017, 0.9983, 0.0797], ["Si", 0.257, 0.2452, 0.0794], ["Si", 0.0024, 0.5003, 0.0806], ["Si", 0.2453, 0.7552, 0.0808], ["Si", 0.4956, 0.0055, 0.0796], ["Si", 0.7494, 0.2506, 0.0815], ["Si", 0.4984, 0.5017, 0.0797], ["Si", 0.7543, 0.7461, 0.0805], ["Si", 0.133, 0.374, 0.0404], ["Si", 0.3667, 0.116, 0.0342], ["Si", 0.1277, 0.8794, 0.0358], ["Si", 0.3706, 0.6338, 0.0407], ["Si", 0.6228, 0.3712, 0.0397], ["Si", 0.8786, 0.1282, 0.041], ["Si", 0.6301, 0.8798, 0.042], ["Si", 0.8906, 0.633, 0.0393], ["Si", 0.9901, 0.2653, 0.0004], ["Si", 0.265, 0.9428, 0.98], ["Si", 0.0749, 0.7416, 0.9824], ["Si", 0.2398, 0.5171, 0.9993], ["Si", 0.5221, 0.2242, 0.9971], ["Si", 0.7376, 0.0249, 0.0007], ["Si", 0.4852, 0.7754, 0.0026], ["Si", 0.7799, 0.4776, 0.0056], ["Sr", 0.6319, 0.1416, 0.4978], ["O", 0.2863, 0.3477, 0.5674], ["Sr", 0.7229, 0.6685, 0.7465], ["O", 0.317, 0.0714, 0.6437], ["O", 0.2552, 0.1491, 0.5256], ["O", 0.7871, 0.0331, 0.5404], ["Sr", 0.5961, 0.3059, 0.5968], ["Sr", 0.5779, 0.7122, 0.6198], ["O", 0.5543, 0.0425, 0.8687], ["O", 0.632, 0.1237, 0.9852], ["O", 0.0404, 0.2209, 0.9572], ["O", 0.9116, 0.635, 0.5178], ["O", 0.0969, 0.0734, 0.8182], ["O", 0.81, 0.3692, 0.6019], ["O", 0.9636, 0.6396, 0.6252], ["Sr", 0.3132, 0.5331, 0.6078], ["O", 0.654, 0.6998, 0.8161], ["O", 0.0367, 0.0259, 0.4476], ["Sr", 0.91, 0.1827, 0.582], ["O", 0.8455, 0.3329, 0.8943], ["O", 0.4282, 0.0057, 0.7061], ["Sr", 0.6856, 0.1629, 0.9089], ["O", 0.0647, 0.5363, 0.8701], ["O", 0.1207, 0.4004, 0.8042], ["O", 0.4081, 0.8904, 0.9807], ["O", 0.7686, 0.5411, 0.8642], ["O", 0.0318, 0.8999, 0.6949], ["Si", 0.7048, 0.9956, 0.581], ["Sr", 0.3489, 0.0147, 0.5757], ["Sr", 0.9654, 0.4921, 0.5703], ["O", 0.9968, 0.5433, 0.6954], ["Si", 0.1715, 0.4653, 0.8444], ["Sr", 0.3211, 0.0262, 0.8502], ["O", 0.5443, 0.7097, 0.9639], ["Sr", 0.0077, 0.9879, 0.933], ["Sr", 0.011, 0.2533, 0.8527], ["O", 0.2975, 0.8526, 0.5231], ["O", 0.2182, 0.2228, 0.4436], ["Sr", 0.2416, 0.8748, 0.673], ["O", 0.3759, 0.3758, 0.4171], ["O", 0.7105, 0.7598, 0.8892], ["O", 0.8741, 0.871, 0.4199], ["Si", 0.7708, 0.3898, 0.857], ["Sr", 0.0111, 0.2489, 0.4658], ["O", 0.9156, 0.9089, 0.807], ["O", 0.247, 0.0339, 0.9421], ["O", 0.9139, 0.0584, 0.8706], ["O", 0.7102, 0.7601, 0.6772], ["O", 0.5289, 0.5896, 0.8747], ["O", 0.7115, 0.7175, 0.4483], ["O", 0.885, 0.373, 0.9914], ["Si", 0.4057, 0.9407, 0.7516], ["O", 0.5168, 0.7326, 0.5283], ["O", 0.1141, 0.4526, 0.6304], ["O", 0.0737, 0.8744, 0.8667], ["O", 0.0587, 0.2365, 0.7271], ["Sr", 0.5156, 0.8689, 0.9095], ["O", 0.5351, 0.8727, 0.762], ["Si", 0.068, 0.5755, 0.6544], ["Sr", 0.1186, 0.6817, 0.4931], ["Sr", 0.9663, 0.0492, 0.7476], ["Sr", 0.4384, 0.402, 0.8424], ["O", 0.1965, 0.8133, 0.9595], ["O", 0.4511, 0.3647, 0.774], ["Sr", 0.7451, 0.4869, 0.4756], ["O", 0.1207, 0.5961, 0.9809], ["O", 0.5282, 0.4971, 0.6341], ["Sr", 0.4215, 0.7108, 0.8069], ["Sr", 0.4979, 0.4027, 0.7028], ["Sr", 0.2541, 0.0095, 0.4694], ["O", 0.3741, 0.7671, 0.5933], ["O", 0.9616, 0.4604, 0.4442], ["O", 0.6363, 0.3288, 0.8559], ["O", 0.3088, 0.4706, 0.9596], ["O", 0.2781, 0.5657, 0.8358], ["O", 0.9787, 0.7465, 0.9451], ["O", 0.7915, 0.9778, 0.9582], ["O", 0.1878, 0.6614, 0.6629], ["O", 0.7099, 0.4462, 0.725], ["O", 0.7432, 0.0829, 0.7535], ["Sr", 0.923, 0.6997, 0.8379], ["O", 0.526, 0.5275, 0.4484], ["Sr", 0.3939, 0.4045, 0.5037], ["Sr", 0.2625, 0.2585, 0.9433], ["O", 0.6259, 0.1283, 0.4171], ["Sr", 0.7698, 0.7954, 0.5169], ["Si", 0.6586, 0.6491, 0.8618], ["O", 0.3014, 0.6108, 0.5341], ["Sr", 0.7653, 0.7526, 0.9621], ["O", 0.3652, 0.8256, 0.8617], ["Si", 0.1833, 0.2443, 0.5556], ["Sr", 0.6626, 0.2803, 0.7758], ["Sr", 0.6585, 0.9989, 0.6957], ["Si", 0.001, 0.977, 0.8401], ["O", 0.3693, 0.0501, 0.7814], ["O", 0.7743, 0.0463, 0.6211], ["O", 0.5709, 0.0584, 0.5716], ["O", 0.9226, 0.6421, 0.7724], ["Sr", 0.9513, 0.422, 0.7549], ["O", 0.299, 0.8359, 0.7453], ["O", 0.3319, 0.2429, 0.6985], ["Sr", 0.9501, 0.4938, 0.9314], ["O", 0.5908, 0.3381, 0.5215], ["Sr", 0.2501, 0.2433, 0.7665], ["Sr", 0.0842, 0.7227, 0.7368], ["Sr", 0.788, 0.5025, 0.6606], ["Si", 0.3746, 0.7414, 0.5446], ["Sr", 0.5267, 0.4993, 0.9435], ["O", 0.1191, 0.623, 0.4174], ["O", 0.7807, 0.2685, 0.4506], ["Sr", 0.1413, 0.2484, 0.6618], ["O", 0.2643, 0.7864, 0.4429], ["O", 0.1273, 0.1647, 0.5929], ["Sr", 0.8857, 0.8398, 0.6436], ["O", 0.4758, 0.9807, 0.4493], ["O", 0.5395, 0.1825, 0.6652], ["O", 0.7425, 0.5281, 0.9613], ["O", 0.7134, 0.846, 0.5845], ["O", 0.8402, 0.3565, 0.8157], ["Si", 0.4054, 0.1314, 0.6772], ["Sr", 0.4839, 0.7515, 0.4579], ["Sr", 0.6829, 0.9553, 0.8135], ["O", 0.4915, 0.2744, 0.9523], ["O", 0.0585, 0.3058, 0.5343], ["O", 0.2274, 0.3461, 0.8711], ["Sr", 0.2094, 0.7131, 0.8928]]}, "structure_after_r2scan": {"lattice_angstrom": [[10.88, 0.0, 0.0], [0.0, 10.88, 0.0], [0.0, 0.0, 33.585]], "sites_fractional": [["Si", 0.9755, 0.9731, 0.4089], ["Si", 0.2713, 0.273, 0.4033], ["Si", 0.0159, 0.5151, 0.4033], ["Si", 0.2254, 0.7284, 0.4007], ["Si", 0.52, 0.0237, 0.4067], ["Si", 0.7324, 0.2322, 0.4064], ["Si", 0.4762, 0.4801, 0.4069], ["Si", 0.7637, 0.7677, 0.4072], ["Si", 0.1261, 0.3751, 0.3634], ["Si", 0.377, 0.1263, 0.3651], ["Si", 0.1179, 0.876, 0.3646], ["Si", 0.3755, 0.6223, 0.3643], ["Si", 0.6238, 0.3763, 0.3668], ["Si", 0.8756, 0.1219, 0.3673], ["Si", 0.6238, 0.8768, 0.3665], ["Si", 0.8704, 0.6255, 0.3658], ["Si", 0.9989, 0.2472, 0.3248], ["Si", 0.2491, 0.0001, 0.3249], ["Si", 0.9962, 0.7487, 0.3237], ["Si", 0.2502, 0.4998, 0.3229], ["Si", 0.5017, 0.2507, 0.3241], ["Si", 0.7499, 0.0002, 0.3247], ["Si", 0.5007, 0.7507, 0.3248], ["Si", 0.7482, 0.4995, 0.3249], ["Si", 0.125, 0.125, 0.2835], ["Si", 0.375, 0.375, 0.2835], ["Si", 0.125, 0.625, 0.2835], ["Si", 0.375, 0.875, 0.2835], ["Si", 0.625, 0.125, 0.2835], ["Si", 0.875, 0.375, 0.2835], ["Si", 0.625, 0.625, 0.2835], ["Si", 0.875, 0.875, 0.2835], ["Si", 0.0, 0.0, 0.243], ["Si", 0.25, 0.25, 0.243], ["Si", 0.0, 0.5, 0.243], ["Si", 0.25, 0.75, 0.243], ["Si", 0.5, 0.0, 0.243], ["Si", 0.75, 0.25, 0.243], ["Si", 0.5, 0.5, 0.243], ["Si", 0.75, 0.75, 0.243], ["Si", 0.125, 0.375, 0.2025], ["Si", 0.375, 0.125, 0.2025], ["Si", 0.125, 0.875, 0.2025], ["Si", 0.375, 0.625, 0.2025], ["Si", 0.625, 0.375, 0.2025], ["Si", 0.875, 0.125, 0.2025], ["Si", 0.625, 0.875, 0.2025], ["Si", 0.875, 0.625, 0.2025], ["Si", 0.0, 0.25, 0.162], ["Si", 0.25, 0.0, 0.162], ["Si", 0.0, 0.75, 0.162], ["Si", 0.25, 0.5, 0.162], ["Si", 0.5, 0.25, 0.162], ["Si", 0.75, 0.0, 0.162], ["Si", 0.5, 0.75, 0.162], ["Si", 0.75, 0.5, 0.162], ["Si", 0.125, 0.125, 0.1215], ["Si", 0.375, 0.375, 0.1215], ["Si", 0.125, 0.625, 0.1215], ["Si", 0.375, 0.875, 0.1215], ["Si", 0.625, 0.125, 0.1215], ["Si", 0.875, 0.375, 0.1215], ["Si", 0.625, 0.625, 0.1215], ["Si", 0.875, 0.875, 0.1215], ["Si", 0.0027, 0.9965, 0.0803], ["Si", 0.2588, 0.2429, 0.0801], ["Si", 0.0019, 0.5002, 0.0809], ["Si", 0.245, 0.7549, 0.0809], ["Si", 0.4961, 0.0042, 0.0798], ["Si", 0.7491, 0.2502, 0.0815], ["Si", 0.4975, 0.5016, 0.0801], ["Si", 0.7559, 0.7447, 0.0808], ["Si", 0.1325, 0.3706, 0.0423], ["Si", 0.3661, 0.1137, 0.0345], ["Si", 0.126, 0.8774, 0.0363], ["Si", 0.3683, 0.631, 0.0409], ["Si", 0.6204, 0.3711, 0.0399], ["Si", 0.8776, 0.1237, 0.042], ["Si", 0.6291, 0.8751, 0.0429], ["Si", 0.8902, 0.6328, 0.039], ["Si", 0.9883, 0.2638, 0.0027], ["Si", 0.2623, 0.9336, 0.9823], ["Si", 0.0717, 0.733, 0.9854], ["Si", 0.2369, 0.5111, 0.0003], ["Si", 0.5215, 0.2213, 0.9988], ["Si", 0.7352, 0.0197, 0.0023], ["Si", 0.4844, 0.7718, 0.0031], ["Si", 0.7775, 0.4776, 0.0073], ["Sr", 0.6212, 0.1493, 0.4956], ["O", 0.29, 0.3352, 0.5681], ["Sr", 0.7068, 0.6602, 0.7438], ["O", 0.3043, 0.0608, 0.6421], ["O", 0.2467, 0.1427, 0.5242], ["O", 0.7849, 0.0469, 0.5364], ["Sr", 0.5871, 0.3035, 0.5942], ["Sr", 0.5703, 0.702, 0.6062], ["O", 0.5408, 0.0264, 0.8682], ["O", 0.6324, 0.1215, 0.9874], ["O", 0.0361, 0.2262, 0.9584], ["O", 0.9048, 0.638, 0.516], ["O", 0.0808, 0.0601, 0.8185], ["O", 0.8013, 0.3725, 0.5989], ["O", 0.96, 0.6319, 0.625], ["Sr", 0.3009, 0.5172, 0.6111], ["O", 0.6307, 0.6869, 0.8139], ["O", 0.0243, 0.0185, 0.4518], ["Sr", 0.9032, 0.1874, 0.5803], ["O", 0.8311, 0.3233, 0.8932], ["O", 0.4159, 0.9952, 0.7041], ["Sr", 0.6755, 0.148, 0.9084], ["O", 0.051, 0.5248, 0.8699], ["O", 0.1069, 0.3906, 0.8036], ["O", 0.4092, 0.8889, 0.9819], ["O", 0.7513, 0.5277, 0.8604], ["O", 0.0211, 0.888, 0.6918], ["Si", 0.7012, 0.9927, 0.5745], ["Sr", 0.3429, 0.0133, 0.5738], ["Sr", 0.9663, 0.4957, 0.5682], ["O", 0.9764, 0.5279, 0.6944], ["Si", 0.1581, 0.4552, 0.8439], ["Sr", 0.3068, 0.0165, 0.8487], ["O", 0.5423, 0.7038, 0.9645], ["Sr", 0.0026, 0.984, 0.935], ["Sr", 0.9983, 0.2431, 0.8516], ["O", 0.2828, 0.8471, 0.5254], ["O", 0.2111, 0.2134, 0.4421], ["Sr", 0.2357, 0.8536, 0.6673], ["O", 0.371, 0.3771, 0.4205], ["O", 0.6999, 0.7471, 0.8862], ["O", 0.8717, 0.867, 0.4217], ["Si", 0.7554, 0.3759, 0.8554], ["Sr", 0.0075, 0.2475, 0.4653], ["O", 0.8937, 0.9016, 0.8087], ["O", 0.2354, 0.0239, 0.9443], ["O", 0.9032, 0.0506, 0.8727], ["O", 0.7008, 0.7476, 0.6699], ["O", 0.5153, 0.5802, 0.8755], ["O", 0.7075, 0.7237, 0.45], ["O", 0.8819, 0.3705, 0.9949], ["Si", 0.3923, 0.9264, 0.7485], ["O", 0.4703, 0.6835, 0.5353], ["O", 0.0997, 0.4351, 0.6308], ["O", 0.0559, 0.8616, 0.867], ["O", 0.0439, 0.2221, 0.7273], ["Sr", 0.4993, 0.8512, 0.9081], ["O", 0.522, 0.8583, 0.7587], ["Si", 0.0548, 0.5581, 0.6548], ["Sr", 0.1037, 0.6549, 0.4877], ["Sr", 0.9528, 0.0334, 0.7471], ["Sr", 0.4256, 0.3943, 0.8414], ["O", 0.2032, 0.7966, 0.9636], ["O", 0.4383, 0.3521, 0.7726], ["Sr", 0.7419, 0.4961, 0.4763], ["O", 0.1148, 0.5856, 0.9819], ["O", 0.5217, 0.4898, 0.6328], ["Sr", 0.4003, 0.7019, 0.8052], ["Sr", 0.4859, 0.3913, 0.7006], ["Sr", 0.2464, 0.0025, 0.4686], ["O", 0.3465, 0.7641, 0.5981], ["O", 0.9722, 0.4688, 0.4468], ["O", 0.6213, 0.3134, 0.8549], ["O", 0.3066, 0.4618, 0.9611], ["O", 0.2641, 0.556, 0.8356], ["O", 0.9795, 0.7467, 0.9472], ["O", 0.7884, 0.9719, 0.9597], ["O", 0.1773, 0.637, 0.6666], ["O", 0.6938, 0.4386, 0.7237], ["O", 0.7286, 0.0684, 0.751], ["Sr", 0.9094, 0.6879, 0.8367], ["O", 0.5206, 0.5339, 0.4497], ["Sr", 0.392, 0.4218, 0.5059], ["Sr", 0.2598, 0.2488, 0.9443], ["O", 0.6261, 0.128, 0.4184], ["Sr", 0.8192, 0.8309, 0.5057], ["Si", 0.6429, 0.6369, 0.8595], ["O", 0.242, 0.6074, 0.5432], ["Sr", 0.7626, 0.7472, 0.9582], ["O", 0.3463, 0.8151, 0.8609], ["Si", 0.1805, 0.2402, 0.5545], ["Sr", 0.6482, 0.2675, 0.7734], ["Sr", 0.6457, 0.9858, 0.6919], ["Si", 0.9836, 0.9666, 0.8412], ["O", 0.3541, 0.0324, 0.7796], ["O", 0.7668, 0.0354, 0.6165], ["O", 0.5653, 0.0528, 0.5673], ["O", 0.9061, 0.6346, 0.7706], ["Sr", 0.9351, 0.4102, 0.7538], ["O", 0.287, 0.8206, 0.7419], ["O", 0.318, 0.2318, 0.6971], ["Sr", 0.9462, 0.4717, 0.9322], ["O", 0.5832, 0.3438, 0.5215], ["Sr", 0.2372, 0.232, 0.7652], ["Sr", 0.0703, 0.7104, 0.7333], ["Sr", 0.7694, 0.5041, 0.6579], ["Si", 0.3328, 0.7284, 0.55], ["Sr", 0.5254, 0.491, 0.9447], ["O", 0.1224, 0.6214, 0.414], ["O", 0.7784, 0.2762, 0.4503], ["Sr", 0.1255, 0.2293, 0.6612], ["O", 0.2671, 0.7778, 0.4441], ["O", 0.1194, 0.1601, 0.5909], ["Sr", 0.8776, 0.8327, 0.6385], ["O", 0.4751, 0.9813, 0.4511], ["O", 0.5268, 0.1724, 0.6639], ["O", 0.7423, 0.5234, 0.962], ["O", 0.7133, 0.8431, 0.5719], ["O", 0.8251, 0.3388, 0.8144], ["Si", 0.3921, 0.1209, 0.6755], ["Sr", 0.4816, 0.7546, 0.4661], ["Sr", 0.6638, 0.9415, 0.8114], ["O", 0.4887, 0.2667, 0.9534], ["O", 0.0603, 0.3098, 0.5335], ["O", 0.2149, 0.3362, 0.8705], ["Sr", 0.1918, 0.7042, 0.8944]]}, "definitions": "The barrier for holes is the channel's valence edge less the insulator's, and that for electrons is the insulator's conduction edge less the channel's. By our own rule, the glass's valence edge passes over one filled level for every 20 anions, which in oxides usually puts it 0.2 to 0.7 eV under the highest, and with nitrogen can put it further. Its conduction edge passes over up to as many empty levels that are spread over fewer than ten atoms.", "run_times": ["r²SCAN and HSE06 on the channel's crystal in our DFT code (8 atoms): 26 s on 16 vCPUs (Intel Xeon).", "melt, quench and vibrations of the glass with PET-MAD, 6 runs (99 atoms): 1,245 to 2,985 s each on 4 vCPUs (AMD EPYC).", "r²SCAN relaxation of the glass in our DFT code, 6 runs (99 atoms): 154 to 745 s each on 16 vCPUs (AMD EPYC, Intel Xeon).", "levels of the glass in our DFT code, once with HSE06 and twice with dielectric-dependent PBE0, 6 runs (99 atoms): 181 to 401 s each on 16 vCPUs (AMD EPYC, Intel Xeon).", "melt and quench of the insulator on the channel with PET-MAD, 10 runs (214 atoms): 518 to 1,277 s each on 16 vCPUs (AMD EPYC, Intel Xeon).", "r²SCAN relaxation of the stack in our DFT code, 10 runs (214 atoms): 143 to 345 s each on 16 vCPUs (AMD EPYC, Intel Xeon)."]}